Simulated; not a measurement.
{"material": "Sr₀.₅Ca₀.₅HfO₃/PbTiO₃ on PrScO₃(001)", "family": "junctions of perovskite oxides", "design": {"substrate": "PrScO3", "face": "001", "first": "Sr0.5Ca0.5HfO3", "second": "PbTiO3"}, "junction": "Sr₀.₅Ca₀.₅HfO₃/PbTiO₃ on PrScO₃(001)", "structure": "perovskite", "substrate": "PrScO₃", "face": "(001)", "method": {"program": "dft", "version": "0.2.0 for most permittivities and relaxations of superlattices", "settings": "PAW at 520 eV. Each layer is relaxed in r²SCAN as a strained bulk crystal. Its band edges are those of a dielectric-dependent hybrid, which is PBE0 with its share of exact exchange set once to the inverse of the layer's electronic permittivity in r²SCAN. r²SCAN adds the shifts from a finer k-mesh and from spin–orbit coupling. The potentials at the atoms of an r²SCAN superlattice line up the two layers, whose middles are held while the interfaces relax, and the barriers are the mean of its two interfaces'."}, "check_against_measurements": {"summary": "The barrier for holes was compared with five measured junctions (Schafranek et al., 2011; Treske et al., 2015; Baniecki et al., 2017; Kim et al., 2019; Hoffmann et al., 2026), which are too few for a verdict. Two of the five are photoemission values that their authors think 0.3 and 0.4 eV too small, and two more junctions were left out since laboratories disagree. Its mean error was 0.58 eV in a value, more than the measured values' mean size of 0.34 eV, and 0.43 eV in a change between two junctions, which beats predicting no change (0.73 eV) only through one of the five. Two barriers calculated as 1.1 eV were measured as 0.16 and 0.30 eV, and one calculated as −0.54 eV as 0.15 eV. HSE06, which hadn't been chosen beforehand, did better on the same five, with 0.37 eV in a value and 0.16 eV in a change. The barrier for electrons did worse than predicting no change, with a mean error of 1.2 eV on six junctions, whose values were derived from valence offsets and gaps, or from tunnelling fits that their authors call underestimates (Kim et al., 2017 and 2019; Cho et al., 2021). Alloys and the gaps are unchecked.", "properties": {"barrier for holes": {"bar": "missed, with too few cases, an error in a change of 0.43 eV, against a bar of 0.35 and 0.73 for predicting no change, and an error in a value of 0.58 eV, against a bar of 0.17", "least_change_taken_as_resolved": "0.75 eV"}}, "failed": {"barrier for electrons": "an error in a change of 0.83 eV, against a bar of 0.13 and 0.27 for predicting no change"}}, "warnings": "An alloy is one small ordered cell, the interfaces are undoped, and the atoms don't vibrate. Whether a layer could be grown, or would relax its strain, separate or take another structure, is untested. Each bulk layer keeps a centre of inversion, so a ferroelectric is calculated unpolarised. The superlattice's free planes can polarise. In five junctions with a titanate, barring their moves in the plane changed the r²SCAN line-up by up to 0.05 eV. Relaxed in the DFT code's r²SCAN, eleven alloys' lattice constants lay from 0.1% below to 0.8% above the interpolated ones, so an alloy's strains can be out by that much. Two B cations in equal amounts are in rock-salt order, whose gap may be far from a random alloy's. The layers share an AO plane at one interface and a BO₂ plane at the other, and the barriers are the mean of the two. Those planes leave no charge even where the cations' valences differ, so any electron gas is left out.", "definitions": "The barrier for electrons is the second layer's conduction edge less the first's, and that for holes is the first's valence edge less the second's. Of the four methods, the last is the result, and the only one that the check against measurements speaks of. The substrate only sets the lattice in the plane. Strain is positive under tension, against a lattice that in an alloy is interpolated linearly between calculated ones.", "barriers_from_the_first_layer_into_the_second_eV": {"r²SCAN": {"electrons": -2.303, "holes": -0.778}, "HSE06": {"electrons": -2.222, "holes": -1.123}, "dielectric-dependent hybrid": {"electrons": -2.618, "holes": -1.615}, "that hybrid with spin–orbit coupling": {"electrons": -2.619, "holes": -1.568}}, "calculated_alignment": "straddling (type I)", "layers": [{"material": "Sr₀.₅Ca₀.₅HfO₃", "is_an_ordered_model_of_an_alloy": true, "strains_along_the_cell_vectors_in_the_plane_percent": [-0.04, -0.04], "principal_strains_in_the_plane_percent": [-0.04, -0.04], "strain_along_the_growth_percent": 0.22, "mean_bonds_A": {"Hf–O": 2.083}, "mean_B_O_B_angles_degrees": {"in the plane": 151.8, "across the plane": 152.0}, "electronic_permittivity_r2scan": 4.09, "share_of_exact_exchange": 0.245, "orbitals_of_the_edges_r2scan": {"valence": {"O 2p": 0.981, "Hf 5p": 0.007, "Hf 4f": 0.009}, "conduction": {"O 2p": 0.031, "Hf 5d": 0.968}}, "gap_eV": {"r²SCAN": 4.773, "HSE06": 5.861, "dielectric-dependent hybrid": 6.563, "that hybrid with spin–orbit coupling": 6.491}, "structure_before_relaxing_A": {"symbols": ["O", "O", "O", "O", "O", "O", "O", "O", "O", "O", "O", "O", "Hf", "Hf", "Hf", "Hf", "Sr", "Ca", "Sr", "Ca"], "cell": [[5.708, 0.0, 0.0], [0.0, 5.708, 0.0], [0.0, 0.0, 8.077698]], "positions": [[1.2843, 1.5697, -0.201921], [4.1383, 1.2843, 0.201921], [1.5697, 4.4237, -0.201921], [4.4237, 4.1383, 0.201921], [0.28543, 0.0, 2.019424], [2.56857, 2.854, 2.019424], [1.2843, 1.5697, 4.24077], [4.1383, 1.2843, 3.836927], [1.5697, 4.4237, 4.24077], [4.4237, 4.1383, 3.836927], [-0.28543, 0.0, 6.058273], [3.13943, 2.854, 6.058273], [0.0, 0.0, 0.0], [2.854, 2.854, 0.0], [0.0, 0.0, 4.038849], [2.854, 2.854, 4.038849], [2.854, 0.0, 2.019424], [0.0, 2.854, 2.019424], [2.854, 0.0, 6.058273], [0.0, 2.854, 6.058273]]}, "structure_after_relaxing_A": {"symbols": ["O", "O", "O", "O", "O", "O", "O", "O", "O", "O", "O", "O", "Hf", "Hf", "Hf", "Hf", "Sr", "Ca", "Sr", "Ca"], "cell": [[5.708, 0.0, 0.0], [0.0, 5.708, 0.0], [0.0, 0.0, 8.093411]], "positions": [[1.160165, 1.694617, 7.669407], [4.025103, 1.172136, 0.264854], [1.682897, 4.535864, 7.828557], [4.547835, 4.013383, 0.424004], [0.414192, 0.261953, 2.023353], [2.33398, 2.879258, 2.023353], [1.160165, 1.694617, 4.470709], [4.025103, 1.172136, 3.781851], [1.682897, 4.535864, 4.311559], [4.547835, 4.013383, 3.622702], [5.293808, -0.261953, 6.070058], [3.37402, 2.828742, 6.070058], [0.0, 0.0, -0.0], [2.854, 2.854, -0.0], [0.0, 0.0, 4.046705], [2.854, 2.854, 4.046705], [2.887219, -0.187914, 2.023353], [-0.024121, 2.651394, 2.023353], [2.820781, 0.187914, 6.070058], [0.024121, 3.056606, 6.070058]]}}, {"material": "PbTiO₃", "is_an_ordered_model_of_an_alloy": false, "strains_along_the_cell_vectors_in_the_plane_percent": [2.59, 2.59], "principal_strains_in_the_plane_percent": [2.59, 2.59], "strain_along_the_growth_percent": -2.06, "mean_bonds_A": {"Ti–O": 1.993}, "mean_B_O_B_angles_degrees": {"in the plane": 172.3, "across the plane": 170.1}, "electronic_permittivity_r2scan": 7.64, "share_of_exact_exchange": 0.131, "orbitals_of_the_edges_r2scan": {"valence": {"O 2p": 0.743, "Pb 6s": 0.255}, "conduction": {"O 2p": 0.006, "Ti 3d": 0.992}}, "gap_eV": {"r²SCAN": 1.693, "HSE06": 2.516, "dielectric-dependent hybrid": 2.33, "that hybrid with spin–orbit coupling": 2.304}, "structure_before_relaxing_A": {"symbols": ["O", "O", "O", "O", "O", "O", "O", "O", "O", "O", "O", "O", "Ti", "Ti", "Ti", "Ti", "Pb", "Pb", "Pb", "Pb"], "cell": [[5.708, 0.0, 0.0], [0.0, 5.708, 0.0], [0.0, 0.0, 7.749282]], "positions": [[1.2843, 1.5697, -0.193724], [4.1383, 1.2843, 0.193724], [1.5697, 4.4237, -0.193724], [4.4237, 4.1383, 0.193724], [0.285411, 0.0, 1.93732], [2.568589, 2.854, 1.93732], [1.2843, 1.5697, 4.068365], [4.1383, 1.2843, 3.680917], [1.5697, 4.4237, 4.068365], [4.4237, 4.1383, 3.680917], [-0.285411, 0.0, 5.811961], [3.139411, 2.854, 5.811961], [0.0, 0.0, 0.0], [2.854, 2.854, 0.0], [0.0, 0.0, 3.874641], [2.854, 2.854, 3.874641], [2.854, 0.0, 1.93732], [0.0, 2.854, 1.93732], [2.854, 0.0, 5.811961], [0.0, 2.854, 5.811961]]}, "structure_after_relaxing_A": {"symbols": ["O", "O", "O", "O", "O", "O", "O", "O", "O", "O", "O", "O", "Ti", "Ti", "Ti", "Ti", "Pb", "Pb", "Pb", "Pb"], "cell": [[5.708, 0.0, 0.0], [0.0, 5.708, 0.0], [0.0, 0.0, 7.706735]], "positions": [[1.42673, 1.427268, 7.57139], [4.28073, 1.426732, 0.135345], [1.42727, 4.281268, 7.57139], [4.28127, 4.280732, 0.135345], [0.167413, -7e-06, 1.926684], [2.686587, 2.853993, 1.926684], [1.42673, 1.427268, 3.988713], [4.28073, 1.426732, 3.718022], [1.42727, 4.281268, 3.988713], [4.28127, 4.280732, 3.718022], [5.540587, 7e-06, 5.780051], [3.021413, 2.854007, 5.780051], [0.0, 0.0, 0.0], [2.854, 2.854, 0.0], [0.0, 0.0, 3.853368], [2.854, 2.854, 3.853368], [2.895014, -2.8e-05, 1.926684], [-0.041014, 2.853972, 1.926684], [2.812986, 2.8e-05, 5.780051], [0.041014, 2.854028, 5.780051]]}}], "superlattice": {"thicknesses_A": {"PbTiO₃": 21.2, "Sr₀.₅Ca₀.₅HfO₃": 26.3}, "atoms_held": [1, 3, 6, 8, 11, 14, 17, 20, 23, 26, 29, 31, 34, 36, 39, 42, 45, 48, 51, 53, 56, 59, 63, 66, 70, 73, 76, 79, 82, 85, 89, 92, 95, 98, 102, 105, 108, 111, 115, 118], "structure_before_relaxing_A": {"symbols": ["O", "O", "O", "O", "O", "O", "O", "O", "O", "O", "O", "O", "O", "O", "O", "O", "O", "O", "O", "O", "O", "O", "O", "O", "O", "O", "O", "O", "O", "O", "O", "O", "O", "Ti", "Ti", "Ti", "Ti", "Ti", "Ti", "Ti", "Ti", "Ti", "Ti", "Ti", "Pb", "Pb", "Pb", "Pb", "Pb", "Pb", "Pb", "Pb", "Pb", "Pb", "Pb", "O", "O", "O", "O", "O", "O", "O", "O", "O", "O", "O", "O", "O", "O", "O", "O", "O", "O", "O", "O", "O", "O", "O", "O", "O", "O", "O", "O", "O", "O", "O", "O", "O", "O", "O", "O", "O", "O", "O", "Hf", "Hf", "Hf", "Hf", "Hf", "Hf", "Hf", "Hf", "Hf", "Hf", "Hf", "Hf", "Hf", "Sr", "Sr", "Sr", "Ca", "Ca", "Ca", "Sr", "Sr", "Sr", "Sr", "Ca", "Ca", "Ca"], "cell": [[5.708, 0.0, 0.0], [0.0, 5.708, 0.0], [0.0, 0.0, 47.497107]], "positions": [[1.42673, 1.427268, 47.361762], [1.42673, 1.427268, 7.57139], [1.42673, 1.427268, 15.278125], [4.28073, 1.426732, 7.84208], [4.28073, 1.426732, 15.548815], [1.42727, 4.281268, 47.361762], [1.42727, 4.281268, 7.57139], [1.42727, 4.281268, 15.278125], [4.28127, 4.280732, 7.84208], [4.28127, 4.280732, 15.548815], [0.167413, 5.707993, 1.926684], [0.167413, 5.707993, 9.633419], [0.167413, 5.707993, 17.340154], [2.686587, 2.853993, 1.926684], [2.686587, 2.853993, 9.633419], [2.686587, 2.853993, 17.340154], [1.42673, 1.427268, 3.988713], [1.42673, 1.427268, 11.695448], [1.42673, 1.427268, 19.402183], [4.28073, 1.426732, 3.718022], [4.28073, 1.426732, 11.424757], [4.28073, 1.426732, 19.131492], [1.42727, 4.281268, 3.988713], [1.42727, 4.281268, 11.695448], [1.42727, 4.281268, 19.402183], [4.28127, 4.280732, 3.718022], [4.28127, 4.280732, 11.424757], [4.28127, 4.280732, 19.131492], [5.540587, 7e-06, 5.780051], [5.540587, 7e-06, 13.486786], [3.021413, 2.854007, 5.780051], [3.021413, 2.854007, 13.486786], [3.021413, 2.854007, 21.193521], [0.0, 0.0, -0.0], [0.0, 0.0, 7.706735], [0.0, 0.0, 15.41347], [2.854, 2.854, 7.706735], [2.854, 2.854, 15.41347], [0.0, 0.0, 3.853368], [0.0, 0.0, 11.560103], [0.0, 0.0, 19.266838], [2.854, 2.854, 3.853368], [2.854, 2.854, 11.560103], [2.854, 2.854, 19.266838], [2.895014, 5.707972, 1.926684], [2.895014, 5.707972, 9.633419], [2.895014, 5.707972, 17.340154], [5.666986, 2.853972, 1.926684], [5.666986, 2.853972, 9.633419], [5.666986, 2.853972, 17.340154], [2.812986, 2.8e-05, 5.780051], [2.812986, 2.8e-05, 13.486786], [0.041014, 2.854028, 5.780051], [0.041014, 2.854028, 13.486786], [0.041014, 2.854028, 21.193521], [1.160165, 1.694617, 22.79287], [1.160165, 1.694617, 30.886281], [1.160165, 1.694617, 38.979692], [4.025103, 1.172136, 23.481728], [4.025103, 1.172136, 31.575139], [4.025103, 1.172136, 39.66855], [4.025103, 1.172136, 0.264854], [1.682897, 4.535864, 22.95202], [1.682897, 4.535864, 31.045431], [1.682897, 4.535864, 39.138842], [4.547835, 4.013383, 23.640878], [4.547835, 4.013383, 31.734289], [4.547835, 4.013383, 39.8277], [4.547835, 4.013383, 0.424004], [0.414192, 0.261953, 25.240227], [0.414192, 0.261953, 33.333638], [0.414192, 0.261953, 41.427049], [2.33398, 2.879258, 25.240227], [2.33398, 2.879258, 33.333638], [2.33398, 2.879258, 41.427049], [1.160165, 1.694617, 27.687583], [1.160165, 1.694617, 35.780994], [1.160165, 1.694617, 43.874405], [4.025103, 1.172136, 26.998725], [4.025103, 1.172136, 35.092136], [4.025103, 1.172136, 43.185547], [1.682897, 4.535864, 27.528433], [1.682897, 4.535864, 35.621844], [1.682897, 4.535864, 43.715255], [4.547835, 4.013383, 26.839576], [4.547835, 4.013383, 34.932987], [4.547835, 4.013383, 43.026398], [5.293808, 5.446047, 21.193521], [5.293808, 5.446047, 29.286932], [5.293808, 5.446047, 37.380343], [5.293808, 5.446047, 45.473754], [3.37402, 2.828742, 29.286932], [3.37402, 2.828742, 37.380343], [3.37402, 2.828742, 45.473754], [0.0, 0.0, 23.216874], [0.0, 0.0, 31.310285], [0.0, 0.0, 39.403696], [2.854, 2.854, 23.216874], [2.854, 2.854, 31.310285], [2.854, 2.854, 39.403696], [2.854, 2.854, 0.0], [0.0, 0.0, 27.263579], [0.0, 0.0, 35.35699], [0.0, 0.0, 43.450401], [2.854, 2.854, 27.263579], [2.854, 2.854, 35.35699], [2.854, 2.854, 43.450401], [2.887219, 5.520086, 25.240227], [2.887219, 5.520086, 33.333638], [2.887219, 5.520086, 41.427049], [5.683879, 2.651394, 25.240227], [5.683879, 2.651394, 33.333638], [5.683879, 2.651394, 41.427049], [2.820781, 0.187914, 21.193521], [2.820781, 0.187914, 29.286932], [2.820781, 0.187914, 37.380343], [2.820781, 0.187914, 45.473754], [0.024121, 3.056606, 29.286932], [0.024121, 3.056606, 37.380343], [0.024121, 3.056606, 45.473754]]}, "structure_after_relaxing_A": {"symbols": ["O", "O", "O", "O", "O", "O", "O", "O", "O", "O", "O", "O", "O", "O", "O", "O", "O", "O", "O", "O", "O", "O", "O", "O", "O", "O", "O", "O", "O", "O", "O", "O", "O", "Ti", "Ti", "Ti", "Ti", "Ti", "Ti", "Ti", "Ti", "Ti", "Ti", "Ti", "Pb", "Pb", "Pb", "Pb", "Pb", "Pb", "Pb", "Pb", "Pb", "Pb", "Pb", "O", "O", "O", "O", "O", "O", "O", "O", "O", "O", "O", "O", "O", "O", "O", "O", "O", "O", "O", "O", "O", "O", "O", "O", "O", "O", "O", "O", "O", "O", "O", "O", "O", "O", "O", "O", "O", "O", "O", "Hf", "Hf", "Hf", "Hf", "Hf", "Hf", "Hf", "Hf", "Hf", "Hf", "Hf", "Hf", "Hf", "Sr", "Sr", "Sr", "Ca", "Ca", "Ca", "Sr", "Sr", "Sr", "Sr", "Ca", "Ca", "Ca"], "cell": [[5.708, 0.0, 0.0], [0.0, 5.708, 0.0], [0.0, 0.0, 47.497107]], "positions": [[1.234636, 1.4875, 47.091546], [1.42673, 1.427268, 7.57139], [1.333502, 1.42935, 15.310402], [4.28073, 1.426732, 7.84208], [4.202081, 1.44146, 15.500475], [1.456261, 4.365437, 47.136895], [1.42727, 4.281268, 7.57139], [1.352743, 4.290945, 15.302273], [4.28127, 4.280732, 7.84208], [4.211269, 4.282891, 15.512885], [0.199846, 5.602909, 1.895019], [0.167413, 5.707993, 9.633419], [-0.037433, 5.756719, 17.340838], [2.675901, 2.679063, 1.958102], [2.686587, 2.853993, 9.633419], [2.62088, 2.842676, 17.339779], [1.441893, 1.330765, 3.997293], [1.42673, 1.427268, 11.695448], [1.325864, 1.42254, 19.412194], [4.28784, 1.318621, 3.735961], [4.28073, 1.426732, 11.424757], [4.187093, 1.45484, 19.184322], [1.436877, 4.192916, 3.969489], [1.42727, 4.281268, 11.695448], [1.367817, 4.321344, 19.381614], [4.281564, 4.181399, 3.710008], [4.28127, 4.280732, 11.424757], [4.188717, 4.323935, 19.17378], [5.548038, -0.111962, 5.776966], [5.540587, 7e-06, 13.486786], [3.027118, 2.75684, 5.782643], [3.021413, 2.854007, 13.486786], [2.916329, 2.854706, 21.179374], [-0.038194, 0.094381, -0.145138], [0.0, 0.0, 7.706735], [0.141678, -0.01916, 15.401342], [2.854, 2.854, 7.706735], [3.024039, 2.861596, 15.424621], [0.024049, 0.173518, 3.820618], [0.0, 0.0, 11.560103], [0.129259, -0.042015, 19.298527], [2.845695, 3.012726, 3.859502], [2.854, 2.854, 11.560103], [3.037617, 2.882535, 19.271484], [2.897976, 5.934763, 1.987092], [2.895014, 5.707972, 9.633419], [3.151969, 5.727201, 17.324486], [5.675725, 3.163999, 1.926966], [5.666986, 2.853972, 9.633419], [5.969092, 2.75288, 17.325274], [2.846205, 0.209988, 5.811036], [2.812986, 2.8e-05, 13.486786], [0.011574, 3.081139, 5.797865], [0.041014, 2.854028, 13.486786], [0.193199, 2.764046, 21.140282], [1.150841, 1.698952, 23.039372], [1.160165, 1.694617, 30.886281], [1.160937, 1.690667, 38.964231], [4.032089, 1.167451, 23.42765], [4.025103, 1.172136, 31.575139], [4.022962, 1.178256, 39.664751], [4.158506, 1.200049, 0.057978], [1.749592, 4.591981, 23.050738], [1.682897, 4.535864, 31.045431], [1.675053, 4.536112, 39.128276], [4.544249, 4.015482, 23.659692], [4.547835, 4.013383, 31.734289], [4.53853, 4.020021, 39.831781], [4.440119, 4.14557, 0.102048], [0.385376, 0.235952, 25.27248], [0.414192, 0.261953, 33.333638], [0.411868, 0.274613, 41.419596], [2.362683, 2.878118, 25.274703], [2.33398, 2.879258, 33.333638], [2.310172, 2.885196, 41.407316], [1.167487, 1.688061, 27.692547], [1.160165, 1.694617, 35.780994], [1.118352, 1.733039, 43.858955], [4.025216, 1.16024, 27.028972], [4.025103, 1.172136, 35.092136], [4.007502, 1.182795, 43.153391], [1.690114, 4.530378, 27.550767], [1.682897, 4.535864, 35.621844], [1.676748, 4.561425, 43.684784], [4.566597, 3.99502, 26.86413], [4.547835, 4.013383, 34.932987], [4.524738, 4.037767, 43.042845], [5.454179, 5.710283, 21.18552], [5.288633, 5.437624, 29.300185], [5.293808, 5.446047, 37.380343], [5.338601, 5.52364, 45.478185], [3.38533, 2.825534, 29.300782], [3.37402, 2.828742, 37.380343], [3.329274, 2.804288, 45.420786], [0.028492, -0.051161, 23.260383], [0.0, 0.0, 31.310285], [-0.004095, 0.00465, 39.398143], [2.865185, 2.839431, 23.275117], [2.854, 2.854, 31.310285], [2.846859, 2.855541, 39.394073], [2.839571, 2.923109, -0.098447], [0.000549, -0.010109, 27.289027], [0.0, 0.0, 35.35699], [-0.004537, 0.020477, 43.430668], [2.870946, 2.854959, 27.289854], [2.854, 2.854, 35.35699], [2.820084, 2.850473, 43.418066], [2.888718, 5.536916, 25.251124], [2.887219, 5.520086, 33.333638], [2.880396, 5.517893, 41.41469], [5.723582, 2.623983, 25.252377], [5.683879, 2.651394, 33.333638], [5.659486, 2.660976, 41.441916], [2.916013, 0.048911, 21.117214], [2.823866, 0.189752, 29.298015], [2.820781, 0.187914, 37.380343], [2.817981, 0.146811, 45.483189], [0.031194, 3.054578, 29.289879], [0.024121, 3.056606, 37.380343], [-0.013797, 3.09524, 45.530238]]}}, "run_times": ["r²SCAN relaxation of a strained layer in the DFT code, 4 runs (20 atoms): 26 to 102 s each on 16 vCPUs (AMD EPYC, Intel Xeon).", "r²SCAN bands and permittivity of a strained layer in the DFT code, 2 runs (20 atoms): 70 to 151 s each on 16 vCPUs (AMD EPYC, Intel Xeon).", "r²SCAN, HSE06, dielectric-dependent hybrid and spin–orbit levels of a strained layer in the DFT code, 2 runs (20 atoms): 97 to 227 s each on 16 vCPUs (AMD EPYC, Intel Xeon).", "r²SCAN relaxation of the superlattice (120 atoms): 463 s on 16 vCPUs (Intel Xeon)."]}